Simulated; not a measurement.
{"formula": "SrZn6Si2", "space_group": "P4/mmm", "property": "Bader charges", "method": {"name": "r²SCAN, with Bader's analysis of the density", "program": "our DFT code", "known_error": "In our tests on over 100 crystals, our DFT code's and VASP's mean charges of an element differed by 0.01 e in the median, and by about 0.3 e at most, in perchlorates, where our DFT code's match a calculation with all the electrons."}, "notes": ["Sites are numbered by element in the order of the structure's list, and are given only where an element's atoms differ by 0.05 e or more.", "A Bader charge is not an oxidation state: in a salt it's usually smaller, and in an alloy it also counts how the atoms share the space.", "Our own script averages the atoms' charges, and gives any maximum of the density on a bond between two like atoms of a non-metal or metalloid to those atoms.", "Electrons between the atoms, as in an electride, count as an atom's unless the density has a maximum there."], "structure": {"cell": {"a": 4.115, "c": 8.972}, "sites": [["Sr", "1a", 0, 0, 0], ["Zn", "1b", 0, 0, 0.5], ["Zn", "1d", 0.5, 0.5, 0.5], ["Zn", "4i", 0, 0.5, 0.3031], ["Si", "2h", 0.5, 0.5, 0.1422]], "relaxed_in": "r²SCAN", "starting_structure": "a calculated one from the Alexandria database"}, "values": {"mean_charges_e": {"Sr": 1.33, "Zn": 0.02, "Si": -0.73}, "charges_of_unlike_sites_e": {"Zn1": -0.14, "Zn2": 0.04, "Zn3": 0.06}, "mean_basin_volumes_Å3": {"Sr": 17.7, "Zn": 15.2, "Si": 21.5}}, "ground_state": {"method": "r²SCAN", "program": "our DFT code", "energy_above_hull_meV_per_atom": 112, "magnetic_order": "none"}, "run_times": {"this_property": ["Our DFT code, r²SCAN single point with Bader charges (9 atoms, 576 k-points): 19 s on 4 vCPUs (AMD EPYC)."]}}